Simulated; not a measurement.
{"material": "amorphous Al₄₅Si₂₈Sr₂₇ oxide", "nominal_atomic_percent": {"Al": 17.96, "O": 60.08, "Si": 11.18, "Sr": 10.78}, "how_its_cells_were_made": "The learned potential PET-MAD-S 1.6 cooled 6 melts of about 100 atoms (starting temperature 3900 to 4200 K) at 86 to 93 K/ps, with its pressure corrected to DFT's, to 45% of their starting temperature, and then to 300 K in a few ps. VASP, in r²SCAN+rVV10 without spin, then relaxed each glass's atoms and volume at 0 K. Springs kept the hot anions from pairing. So fast a quench leaves more disorder than a real glass has, and the composition may really crystallise or unmix.", "cell": "Number 1 of 6. One cell's values scatter about the glass's.", "atoms_in_the_cell": {"Al": 18, "O": 60, "Si": 11, "Sr": 11}, "structure": {"method": "A learned potential's quench, last relaxed in r²SCAN+rVV10 by our DFT code.", "cubic_cell_side_angstrom": 11.129, "positions_angstrom": {"Al": [[3.27, 4.37, 11.05], [9.6, 5.08, 7.44], [5.62, 0.58, 2.92], [1.59, 4.35, 2.17], [1.72, 10.85, 0.02], [10.49, 9.92, 9.54], [5.84, 8.33, 2.38], [9.51, 5.11, 1.6], [8.67, 4.45, 4.58], [1.45, 7.16, 3.35], [4.96, 7.65, 5.42], [7.49, 3.03, 2.3], [2.64, 1.87, 2.08], [4.55, 11.04, 10.26], [7.65, 6.94, 3.7], [0.59, 11.12, 5.64], [7.12, 3.53, 7.51], [4.27, 4.66, 6.45]], "O": [[2.14, 4.49, 9.7], [6.02, 4.97, 7.33], [10.33, 7.47, 6.1], [0.98, 2.66, 8.11], [9.1, 1.09, 0.45], [4.67, 1.63, 10.66], [6.99, 1.27, 1.95], [2.75, 7.87, 4.29], [2.62, 3.19, 0.96], [10.29, 9.97, 5.59], [10.82, 8.53, 8.5], [5.93, 7.64, 4.01], [8.93, 5.67, 3.24], [9.55, 6.47, 0.47], [9.11, 10.98, 2.79], [11.1, 4.37, 1.41], [8.08, 4.12, 1.09], [7.49, 0.12, 7.11], [9.88, 4.51, 5.82], [11.05, 1.39, 4.93], [7.29, 3.14, 5.77], [1.36, 5.47, 3.52], [6.16, 3.56, 3.34], [4.88, 4.23, 10.34], [6.37, 10.91, 10.23], [1.86, 10.12, 4.95], [8.78, 2.99, 3.53], [6.08, 1.19, 4.54], [8.69, 3.75, 8.21], [6.22, 2.53, 8.63], [6.58, 8.24, 10.06], [7.29, 7.42, 1.98], [3.37, 10.25, 0.19], [0.02, 8.17, 3.68], [7.75, 9.88, 0.91], [10.57, 0.37, 8.72], [4.04, 9.04, 6.1], [7.42, 5.77, 5.18], [5.55, 10.01, 2.73], [8.61, 8.32, 4.37], [1.78, 7.81, 1.71], [1.69, 2.86, 3.18], [1.56, 0.55, 1.58], [1.67, 8.0, 6.81], [2.62, 4.43, 7.05], [4.68, 3.17, 5.63], [4.02, 1.12, 2.72], [1.76, 0.81, 9.8], [0.29, 9.77, 10.99], [11.1, 5.98, 7.99], [1.47, 0.3, 7.12], [4.21, 6.2, 5.83], [4.26, 10.45, 8.67], [2.83, 5.59, 1.13], [2.86, 7.32, 10.4], [3.69, 2.7, 8.5], [6.24, 7.64, 6.75], [4.44, 7.74, 1.48], [8.72, 9.77, 9.67], [8.29, 6.31, 7.63]], "Si": [[5.99, 2.82, 4.76], [0.2, 7.5, 7.37], [6.97, 6.2, 6.71], [2.5, 8.79, 5.61], [0.94, 1.01, 8.45], [10.12, 8.52, 4.86], [8.26, 0.24, 1.49], [7.28, 9.62, 10.47], [3.06, 7.22, 0.85], [4.92, 2.76, 9.6], [2.3, 3.58, 8.38]], "Sr": [[3.05, 9.93, 2.63], [8.32, 1.27, 9.26], [10.71, 1.79, 2.37], [9.76, 8.61, 1.64], [0.96, 3.6, 5.31], [8.26, 9.07, 7.32], [4.28, 8.19, 8.67], [0.52, 6.26, 10.46], [8.65, 0.85, 5.09], [5.08, 0.44, 6.87], [7.13, 6.07, 11.04]]}}, "density": {"method": "The volume that VASP's r²SCAN+rVV10 gave after the learned potential's quench.", "known_error": "It was 4% from the measured density (root mean square) in 45 oxide glasses and dense films.", "g_per_cm3": 3.27}, "thermal_conductivity": {"method": "Calculated by the harmonic theory of Allen and Feldman, in r²SCAN+rVV10 without spin, by our plane-wave PAW DFT code. That relaxed the cell's atoms again at its volume, to 0.003 eV/Å, and found its force constants by perturbation theory, at 500 eV and Γ. They were interpolated to 4×4×4 wavevectors, with the long-ranged forces of the Born charges. A mode's diffusivity sums its couplings to the others by the heat flux, and we gave that sum's delta function a Gaussian's standard deviation of 1.3 meV, which is four spacings of the lower half of the modes. The modes have Bose–Einstein statistics, and the structure is frozen at every temperature. Anharmonicity, the long free paths of sound waves, any electrons' heat and a film's interfaces are left out.", "known_error": "It usually reads low, and it failed its check on films. For about 55 bulk oxide glasses at room temperature, it gave a median 0.8 of the measured value, and 0.65 to 1.1 for eight in ten. About a quarter of those were measured as diffusivities, which we multiplied by our own heat capacities. For 19 oxide and nitride films the median was 0.8 too, but that range was 0.5 to 1.6, and it predicted the changes between one laboratory's films no better than assuming none. In–Zn and In–Ga–Zn oxides read 0.45 to 0.75, and no oxide of Hf or Zr could be checked. Other temperatures are nearly unchecked, and the cold values can be much lower still, as Si₃N₄'s was at 100 K.", "at_300_k_w_per_m_k": 0.759, "along_x_y_and_z_at_300_k_w_per_m_k": [0.833, 0.781, 0.664], "by_temperature_w_per_m_k": {"100 K": 0.39, "150 K": 0.536, "200 K": 0.636, "250 K": 0.707, "300 K": 0.759, "400 K": 0.827, "500 K": 0.868, "600 K": 0.894}}, "dielectric_response": {"method": "Perturbation theory in r²SCAN+rVV10 by our DFT code, on a shifted 2×2×2 mesh, with the ions' part from the harmonic modes at Γ. One soft mode can dominate that part in a cell.", "known_error": "These weren't themselves checked against measurements. In 356 oxide cells both constants were a median 2% above those of a method in VASP, whose static constant erred by about 25% against measured oxides. That one was 1.6 to 1.8 times too high for five of nine films with much La or Zr, and only 0.4 to 0.6 of the four highest measured constants, those of Nb₂O₅, SrTa₂O₆, LaLuO₃ and a bismuth borate.", "electronic_dielectric_constant": 2.64, "static_dielectric_constant": 8.13, "mean_born_charges_e": {"Al": 2.61, "O": -1.77, "Si": 3.01, "Sr": 2.4}}, "run_times": ["r²SCAN+rVV10 relaxation, perturbation theory with a field and Allen–Feldman sums in our DFT code (100 atoms): 450 s on 16 vCPUs (AMD EPYC)."]}